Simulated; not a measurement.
{"formula": "MgAg2Zn2", "space_group": "P4/mbm", "property": "plasma frequency and Fermi velocity", "method": {"name": "r²SCAN", "program": "The DFT code and BoltzTraP2 26.3.1", "known_error": "In our tests on 28 metals, its plasma frequencies missed the measured ones by 13% in the median and were mostly too high, most of all in the magnets Fe and FeSn, at 1.7 and 2.6 times the measured."}, "notes": ["BoltzTraP2 interpolated the bands from 812 irreducible k-points. The sums over the Fermi surface are at 300 K, without spin–orbit coupling. The plasma frequency is Drude's, unscreened. All electrons are taken to have one mean free path λ, which isn't calculated. Correlations that make electrons heavier are left out."], "structure": {"cell": {"a": 7.366, "c": 3.073}, "sites": [["Mg", "2a", 0, 0, 0], ["Ag", "4h", 0.1746, 0.6746, 0.5], ["Zn", "4g", 0.3766, 0.8766, 0]], "relaxed_in": "r²SCAN", "starting_structure": "a calculated one from the Alexandria database"}, "values": {"plasma_frequency_eV": 5.87, "rms_fermi_velocity_1e5_m_per_s": 10.5, "resistivity_times_mean_free_path_1e-16_ohm_m2": 16.3, "lowest_plasma_frequency_eV": 5.71, "highest_plasma_frequency_eV": 5.95, "resistivity_times_mean_free_path_along_best_axis_1e-16_ohm_m2": 15.8, "resistivity_times_mean_free_path_along_worst_axis_1e-16_ohm_m2": 17.2}, "ground_state": {"method": "r²SCAN", "program": "dft", "energy_above_hull_meV_per_atom": 47, "magnetic_order": "none"}, "notes_on_the_results": {"notes": ["The plasma frequency is 5.95 eV in the ab plane and 5.71 along c, with a root mean square of 5.87. On their own k-mesh, these sums have 0.20 states per eV and atom at the Fermi level.", "The resistivity times λ is 15.8 × 10⁻¹⁶ Ω m² in the ab plane and 17.2 along c, with a harmonic mean of 16.3."]}, "run_times": {"this_property": ["r²SCAN single point with band energies (10 atoms, 256 k-points, bands at 60 k-points): 9 s on 4 vCPUs (AMD EPYC).", "r²SCAN single point with band energies, 6 runs (10 atoms, 256 k-points): from 7 s to 36 s (both of those: bands at 320 k-points) on 16 vCPUs, summing to 88 s.", "BoltzTraP2, band interpolation and Boltzmann transport, 4 runs (10 atoms, 6 bands): from 12 s (140 irreducible k-points) to 17 s (812 irreducible k-points) on 4 vCPUs (AMD EPYC), summing to 56 s.", "Together these used 28 vCPU-minutes."]}}